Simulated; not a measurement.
{"formula": "Na2MgB4N4H20", "space_group": "I4_1/a", "property": "phonon spectrum", "method": {"name": "harmonic phonons by finite displacements in r²SCAN", "program": "Our DFT code for the forces and phonopy 4.13 for the interpolation, with our own scripts for the force constants and sums", "known_error": "In our tests of r²SCAN, 11 of 136 crystals with a measured structure had an imaginary mode, and in 7 crystals whose lowest mode was at 20i to 73i cm⁻¹, VASP's lay within 9 cm⁻¹ of it."}, "notes": ["The force constants are from frozen waves at 4 distinct wavevectors, on a superlattice that is at least 18 Å across.", "The LO–TO splitting is from Born charges and ε∞ found by perturbation theory in our DFT code with r²SCAN.", "The zone's boundary is listed only where a wave doubles the cell.", "The dispersion's lines are in the reciprocal axes of the conventional cell, and run from Γ up to the wave that doubles the primitive cell. A point with * is interpolated, which is least sure for the lowest branches, and can make a real mode imaginary. At ζ = 0 the longitudinal modes have their shift for that direction. Only the lowest and the highest modes are listed, and … stands for the rest.", "A negative frequency is an imaginary one.", "Wavevectors q are in the reciprocal axes of the conventional cell.", "The remaining notes are on the crystal's structure and ground state.", "The gap in r²SCAN is typically 20 to 30% too narrow, by our tests."], "caution": "Some of these results are doubtful; see the notes after them.", "structure": {"origin_choice": 2, "cell": {"a": 9.368, "c": 12.299}, "sites": [["Na", "8c", 0, 0, 0], ["Mg", "4b", 0, 0.25, 0.625], ["B", "16f", 0.0444, 0.0049, 0.2288], ["N", "16f", 0.1302, 0.3769, 0.7221], ["H", "16f", -0.0115, 0.4081, 0.2992], ["H", "16f", 0.0675, 0.0831, 0.4646], ["H", "16f", 0.0653, 0.0417, 0.8122], ["H", "16f", 0.1126, 0.0684, 0.158], ["H", "16f", 0.1612, 0.0302, 0.5667]], "relaxed_in": "r²SCAN", "starting_structure": "a measured one from the Crystallography Open Database"}, "values": {"has_imaginary_modes": true, "most_imaginary_frequency_cm-1": -77, "most_imaginary_at": "Γ", "highest_frequency_cm-1": 3508, "optical_frequencies_at_gamma_cm-1": [-77, -48, -48, 39, 48, 48, 66, 70, 73, 77, 77, 92, 96, 96, 98, 98, 99, 109, 119, 119, 127, 128, 135, 149, 161, 161, 162, 162, 163, 173, 173, 173, 185, 185, 185, 188, 189, 189, 199, 215, 215, 229, 229, 238, 238, 246, 252, 330, 335, 336, 336, 342, 344, 344, 351, 374, 380, 452, 457, 462, 462, 467, 467, 520, 520, 520, 535, 535, 551, 568, 569, 824, 829, 829, 832, 832, 839, 847, 852, 865, 871, 871, 871, 874, 874, 874, 878, 884, 886, 892, 892, 894, 895, 896, 896, 1073, 1074, 1074, 1078, 1084, 1085, 1086, 1086, 1155, 1162, 1166, 1166, 1167, 1167, 1168, 1168, 1168, 1169, 1171, 1173, 1175, 1177, 1177, 1183, 1192, 1194, 1195, 1195, 1195, 1195, 1199, 1200, 1278, 1279, 1279, 1281, 1281, 1281, 1282, 1283, 1596, 1596, 1599, 1606, 1609, 1613, 1613, 1626, 2301, 2301, 2301, 2305, 2305, 2305, 2306, 2309, 2330, 2330, 2330, 2330, 2336, 2336, 2343, 2344, 2354, 2362, 2362, 2374, 2376, 2378, 2378, 2380, 3441, 3441, 3441, 3441, 3442, 3442, 3442, 3445, 3504, 3506, 3506, 3506, 3506, 3507, 3508, 3508], "frequencies_at_zone_boundary_cm-1": {"q = (1/2, 1/2, 0)": [-45, -45, 20, 20, 43, 43, 54, 54, 73, 73, 82, 82, 85, 85, 95, 95, 109, 109, 113, 113, 120, 120, 123, 123, 137, 137, 141, 141, 151, 151, 155, 155, 166, 166, 178, 178, 185, 185, 191, 191, 195, 195, 222, 222, 225, 225, 238, 238, 252, 252, 330, 330, 338, 338, 342, 342, 351, 351, 376, 376, 455, 455, 464, 464, 468, 468, 521, 521, 529, 529, 545, 545, 571, 571, 825, 825, 834, 834, 837, 837, 847, 847, 868, 868, 870, 870, 873, 873, 879, 879, 889, 889, 891, 891, 893, 893, 897, 897, 1075, 1075, 1077, 1077, 1085, 1085, 1087, 1087, 1159, 1159, 1167, 1167, 1167, 1167, 1168, 1168, 1171, 1171, 1173, 1173, 1177, 1177, 1180, 1180, 1193, 1193, 1195, 1195, 1197, 1197, 1200, 1200, 1280, 1280, 1280, 1280, 1281, 1281, 1283, 1283, 1595, 1595, 1602, 1602, 1613, 1613, 1620, 1620, 2302, 2302, 2304, 2304, 2305, 2305, 2308, 2308, 2330, 2330, 2331, 2331, 2343, 2343, 2344, 2344, 2364, 2364, 2370, 2370, 2376, 2376, 2378, 2378, 3441, 3441, 3442, 3442, 3442, 3442, 3443, 3443, 3504, 3504, 3506, 3506, 3507, 3507, 3508, 3508], "q = (1/2, 0, 1/2)": [-37, -33, -18, 23, 40, 53, 55, 58, 60, 63, 76, 79, 90, 91, 95, 99, 103, 104, 106, 110, 112, 117, 126, 135, 138, 141, 145, 146, 149, 151, 160, 163, 164, 167, 173, 173, 178, 180, 185, 189, 199, 203, 216, 224, 230, 233, 236, 240, 248, 254, 331, 334, 336, 339, 339, 342, 350, 353, 375, 378, 454, 456, 463, 465, 466, 468, 518, 522, 522, 538, 539, 547, 572, 573, 824, 829, 832, 834, 835, 836, 848, 850, 867, 868, 870, 871, 872, 876, 877, 879, 887, 889, 890, 893, 893, 894, 895, 902, 1074, 1076, 1076, 1080, 1086, 1086, 1086, 1087, 1158, 1161, 1163, 1164, 1167, 1168, 1169, 1170, 1170, 1171, 1171, 1172, 1176, 1178, 1179, 1181, 1194, 1194, 1194, 1195, 1196, 1198, 1200, 1200, 1279, 1279, 1280, 1281, 1281, 1282, 1283, 1284, 1594, 1597, 1599, 1604, 1611, 1615, 1617, 1623, 2302, 2302, 2302, 2303, 2305, 2305, 2308, 2313, 2328, 2331, 2331, 2333, 2340, 2342, 2345, 2346, 2359, 2366, 2370, 2374, 2375, 2376, 2378, 2378, 3441, 3441, 3441, 3441, 3442, 3442, 3443, 3444, 3504, 3505, 3505, 3507, 3507, 3507, 3508, 3508], "q = (0, 0, 1)": [-28, -28, -5, -5, 40, 40, 74, 74, 75, 75, 84, 84, 95, 95, 106, 106, 109, 109, 120, 120, 126, 126, 129, 129, 129, 129, 149, 149, 152, 152, 162, 162, 167, 167, 170, 170, 171, 171, 185, 185, 191, 191, 226, 226, 230, 230, 234, 234, 246, 246, 332, 332, 339, 339, 342, 342, 349, 349, 376, 376, 457, 457, 462, 462, 468, 468, 515, 515, 535, 535, 540, 540, 578, 578, 828, 828, 830, 830, 834, 834, 850, 850, 866, 866, 869, 869, 875, 875, 878, 878, 889, 889, 889, 889, 897, 897, 898, 898, 1072, 1072, 1080, 1080, 1086, 1086, 1087, 1087, 1160, 1160, 1166, 1166, 1168, 1168, 1169, 1169, 1171, 1171, 1171, 1171, 1178, 1178, 1179, 1179, 1194, 1194, 1194, 1194, 1196, 1196, 1200, 1200, 1279, 1279, 1280, 1280, 1282, 1282, 1284, 1284, 1593, 1593, 1602, 1602, 1617, 1617, 1618, 1618, 2302, 2302, 2304, 2304, 2304, 2304, 2314, 2314, 2328, 2328, 2333, 2333, 2343, 2343, 2344, 2344, 2364, 2364, 2372, 2372, 2374, 2374, 2375, 2375, 3441, 3441, 3441, 3441, 3443, 3443, 3443, 3443, 3505, 3505, 3506, 3506, 3508, 3508, 3508, 3508]}, "dispersion_cm-1": {"(ζ, 0, 0)": {"ζ = 0": [-77, -48, 0, 0, 0, 36, 39, 48, 61, 66, 70, 73, 77, 77, 92, 96, 96, 98, 99, "…", 3506, 3506, 3506, 3507, 3508, 3508], "ζ = 1/2*": [-42, -32, 17, 19, 37, 42, 51, 61, 69, 73, 73, 83, 86, 90, 92, "…", 3506, 3506, 3507, 3507, 3507, 3507], "ζ = 1": [-28, -28, -5, -5, 40, 40, 74, 74, 75, 75, 84, 84, 95, 95, 106, 106, 109, 109, 120, 120, 126, 126, 129, 129, 129, 129, 149, 149, 152, 152, "…", 3443, 3443, 3443, 3443, 3505, 3505, 3506, 3506, 3508, 3508, 3508, 3508]}, "(ζ, ζ, 0)": {"ζ = 0": [-77, -48, 0, 0, 0, 36, 39, 48, 61, 66, 70, 73, 77, 77, 92, 96, 96, 98, 99, "…", 3506, 3506, 3506, 3507, 3508, 3508], "ζ = 1/4*": [-63, -41, 21, 22, 28, 33, 50, 55, 66, 66, 70, 76, 81, 87, 89, "…", 3506, 3507, 3507, 3507, 3508], "ζ = 1/2": [-45, -45, 20, 20, 43, 43, 54, 54, 73, 73, 82, 82, 85, 85, 95, 95, 109, 109, 113, 113, 120, 120, 123, 123, 137, 137, 141, 141, 151, 151, "…", 3443, 3443, 3505, 3505, 3506, 3506, 3507, 3507, 3508, 3508]}, "(0, 0, ζ)": {"ζ = 0": [-77, -48, -48, 0, 0, 0, 39, 48, 48, 66, 73, 76, 77, 77, 92, 96, 96, 98, 98, 99, 109, 119, 119, "…", 3506, 3506, 3506, 3507, 3508, 3508, 3508], "ζ = 1/2*": [-60, -33, -33, 26, 26, 35, 59, 59, 64, 73, 78, 81, 81, 84, 94, 94, 101, 104, 112, 112, 112, "…", 3505, 3505, 3507, 3507, 3508, 3508, 3508], "ζ = 1": [-28, -28, -5, -5, 40, 40, 74, 74, 75, 75, 84, 84, 95, 95, 106, 106, 109, 109, 120, 120, 126, 126, 129, 129, 129, 129, 149, 149, 152, 152, "…", 3443, 3443, 3443, 3443, 3505, 3505, 3506, 3506, 3508, 3508, 3508, 3508]}}, "density_of_states": {"bin_width_cm-1": 200, "percent_of_modes": [21, 10, 8, 0, 13, 17, 4, 1, 3, 0, 0, 13, 0, 0, 0, 0, 0, 9], "percent_imaginary": 1.4}, "mean_frequency_cm-1": null, "zero_point_energy_meV_per_atom": null, "vibrational_entropy_J_per_K_mol_atoms": null, "isochoric_heat_capacity_J_per_K_mol_atoms": null}, "ground_state": {"method": "r²SCAN", "program": "our DFT code", "energy_above_hull_meV_per_atom": 37, "magnetic_order": "none"}, "notes_on_the_results": {"notes": ["There are imaginary modes at 4 of the 4 wavevectors that were calculated. The lowest calculated mode is 77i cm⁻¹ at Γ. It has 32% of its kinetic energy on Na, 26% on H, 22% on N and 20% on B, and moves the atoms mostly perpendicular to c. H moves furthest. So the crystal would distort at 0 K, unless zero-point motion prevents it. Heat can make such a structure stable, which harmonic phonons can't show.", "The optical frequencies at Γ are without the shift of the longitudinal modes, which takes none above the highest.", "The sums over the modes don't count as values, since they need every mode to be real. With every imaginary mode, which is 1.4% of all, taken as a real one of the same size, the sums over the zone give a mean frequency of 1129 cm⁻¹, a zero-point energy of 209.9 meV per atom, and at 298 K an entropy of 12.6 and a heat capacity of 10.2 J/(K·mol of atoms). The lowest gap in the spectrum runs from 203 to 215 cm⁻¹."]}, "run_times": {"this_property": ["Our DFT code, r²SCAN single point, 218 runs: from 9 s (62 atoms, 32 k-points) to 29 s (124 atoms, 16 k-points) on 16 vCPUs, summing to 71 min.", "Our DFT code, r²SCAN DFPT permittivity and Born charges with their ground state (62 atoms, 16 k-points, further k-points of its own for the field's response): 14 s on 16 vCPUs (AMD EPYC).", "phonopy, phonon spectrum and thermal properties from given force constants (62 atoms): 26 s on 4 vCPUs (AMD EPYC).", "phonopy, phonon density of states from given force constants (62 atoms): 9 s on 4 vCPUs (AMD EPYC).", "phonopy, phonon dispersion from given force constants (62 atoms): 4 s on 4 vCPUs (AMD EPYC).", "Together these used 19 vCPU-hours."]}}